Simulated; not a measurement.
{"formula": "TaVW2", "space_group": "F-43m", "property": "optical response and colour of a metal", "method": {"name": "r²SCAN", "program": "dft", "known_error": "In our tests on 21 metals, its reflectance near 633 nm missed the measured one by 4 percentage points in the median, but by 19 to 28 in copper, TiN and AuAl₂, and in an earlier test by 38 in VN."}, "notes": ["The spectrum is that of independent particles, without local fields or spin–orbit coupling. The free electrons' damping isn't calculated, but taken as 0.1 eV. The transitions between bands are smeared by 0.1 eV, and their lifetimes, which would smooth peaks and dips, are left out.", "A reflectance is a flat surface's at normal incidence, and the colour is that of its mirror reflection in daylight. They and ε are means over polarisations. The film is free-standing and has that mean ε, and the sunlight is AM1.5G. The sphere is far smaller than the wavelength, and a value for a range is a mean over photon energy.", "The lowest plasmon is taken as the first energy at which ε₁ rises through zero with an ε₂ under 2, or under 5 if that zero is sharp. The strongest peak of energy loss can lie far higher. Over 8 eV ε₁ often grazes zero, so the plasmon can be many eV wide, and another zero could have counted. Its energy hasn't been tested against measurement."], "values": {"unscreened_plasma_energy_of_free_electrons_eV": 7.42, "lowest_plasmon_eV": 15.51, "interband_onset_eV": null, "reflectance_percent": {"450 nm": 54, "550 nm": 55, "633 nm": 53, "650 nm": 53}, "permittivity_at_633_nm": {"ε1": 2.9, "ε2": 21}, "interband_ε2": {"0.5 eV": 42, "0.75 eV": 18, "1 eV": 19, "1.25 eV": 22, "1.5 eV": 25, "2 eV": 21, "3 eV": 20, "5 eV": 19}, "colour_CIELAB": {"L*": 78, "a*": -1, "b*": 0, "C*": 1}, "sunlight_absorbed_by_an_opaque_piece_percent": 37, "daylight_through_a_10_nm_film_percent": 19, "absorption_of_a_small_sphere_in_water_um2_per_um3": {"400 to 700 nm": 12, "700 to 1350 nm": 5.3}, "mean_interband_ε2_from_800_to_2500_nm": 23}, "structure": {"cell": {"a": 6.309}, "sites": [["Ta", "4a", 0, 0, 0], ["V", "4c", 0.25, 0.25, 0.25], ["W", "4b", 0.5, 0.5, 0.5], ["W", "4d", 0.75, 0.75, 0.75]], "relaxed_in": "r²SCAN", "starting_structure": "a calculated one from the Open Quantum Materials Database"}, "ground_state": {"method": "r²SCAN", "program": "dft", "energy_above_hull_meV_per_atom": 62, "magnetic_order": "none"}, "notes_on_the_results": {"notes": ["The mean ε₁ first rises through zero at 1.81 eV, but with an ε₂ of 20 that is too damped to count as a plasmon. The lowest zero that is sharp, or has little loss, is the plasmon at 15.51 eV.", "Up to 8 eV, the mean ε₂ of the transitions between bands has a local peak of 26 at 1.4 eV. It is already over 1 at 0.3 eV, the lowest energy that is looked at, so no onset is given. A clear window, in which it stays under 1 just above the plasmon, is looked for only where the plasmon lies under 5 eV.", "The absorption of a small sphere of it in water has no strong, clear peak between 0.5 and 5 eV, but rises to 28 μm² per μm³ by 5 eV. The sphere's plasmon needs ε₁ near −3.5 and a small ε₂."]}, "run_times": {"this_property": ["r²SCAN single point with independent-particle optics (4 atoms, 1,024 k-points, 68 bands, k·p interpolation between the k-points): 22 s on 4 vCPUs (AMD EPYC)."]}}